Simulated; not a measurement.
{"material": "amorphous Ti₀.₆Sc₀.₄O₁.₈ on InAs", "family": "amorphous insulators on silicon, germanium and other cubic channels", "design": {"channel": "InAs", "host": "Ti", "guest": "Sc", "share": 0.4, "nitrogen": 0}, "what": "one periodic stack of amorphous Ti₀.₆Sc₀.₄O₁.₈ and InAs(001), with two interfaces", "formula": "In48Sc22Ti33As40O111", "method": "A stack is periodic, with two abrupt interfaces on InAs(001), and has no native oxide, interlayer, hydrogen or fixed charge. Both of the channel's faces end in In. The insulator has just enough extra anions to take the electrons of the faces' cut bonds. The insulator was melted and quenched between the faces by the learned potential PET-MAD, with every mass set to 25 u, under restraints that keep the channel whole, its back bonds free of anions, the anions apart and the film unpolarised. Then r²SCAN relaxed it for up to about eight steps at one k-point, with the channel's inner planes held, and lined up the two sides by the potentials at their atoms. The insulator's edges are medians over 6 cells of the glass alone, which PET-MAD quenched and r²SCAN relaxed. They are from PBE0 with 1/ε∞ of exact exchange, in one snapshot of PET-MAD's zero-point and 300 K vibrations. The channel's edges are HSE06's at r²SCAN's lattice, with the valence edge raised as spin–orbit coupling raises r²SCAN's. The code is our DFT code, but for the channel's lattice and spin–orbit shift and the glass's ε∞, which are VASP's.", "check_against_measurements": {"summary": "This method failed its check, against internal photoemission from one group on 12 channels and photoemission from seven groups on silicon. Between channels, a change in the insulator's conduction edge over the channel's valence edge was 0.68 eV off (root mean square), where 0.5 was allowed and predicting no change gives 0.70. A change of insulator was 0.69 eV off for electrons, against 0.64, and 0.87 for holes, against 0.92. Without silica, both were about twice as far off as predicting no change. Against internal photoemission, the conduction edges of insulators other than silica lay 0.5 eV too low on silicon, on average, and 0.5 eV too high on germanium. Barriers for holes were 0.7 eV too high on average, and Al₂O₃'s and HfO₂'s on silicon 0.9 to 2.3 eV too high. Nine of the alloy channels weren't compared, SiGe among them. The channel's gap, which the barrier for electrons subtracts, is unchecked, as are the density, the permittivity and the bonds.", "properties": {}}, "caveats": ["The potential feels no long-range field, and it sets where the ions near the interface end up, and so the interface's dipole. Melting eight pairs again in r²SCAN moved their mean barriers by up to 0.7 eV, and the standard errors leave that out.", "A stack has a gap if r²SCAN gives it over 0.3 eV at its one k-point. The others are averaged in, and the mean is unsound if they are the majority.", "By our own rule, a cell is partly crystallised if its cations' strongest Bragg peak is over half a perfect crystal's. Glassy ones have 0.15 to 0.4 of it, and some lie between.", "The hybrid's gaps of these glasses can miss those of real films by about 2 eV either way. Silica's is 9.9 eV against a measured 8.9 (Afanas'ev and Stesmans, 2000)."], "this_stack": {"electron_barrier_ev": 1.796, "hole_barrier_ev": 2.916, "r2scan_gap_at_one_k_point_ev": 1.192}, "mean_of_all_stacks": {"electron_barrier_ev": 2.243, "hole_barrier_ev": 2.469, "percent_with_a_gap": 100.0}, "partly_crystallised": false, "strongest_bragg_peak_of_the_cations": 0.189, "mean_atom_of_the_channel_faces": {"bonds_to_insulator_anions": 2.438, "bonds_to_insulator_cations": 0.312, "bonds_along_the_face": 0.0, "share_with_under_four_bonds": 0.0}, "largest_force_left_ev_angstrom": 0.036, "quench_ps": 14.1, "structure_from_learned_potential": {"lattice_angstrom": [[12.219, 0.0, 0.0], [0.0, 12.219, 0.0], [0.0, 0.0, 32.347]], "sites_fractional": [["In", 0.9514, 0.9907, 0.4708], ["In", 0.2632, 0.2552, 0.4626], ["In", 0.0438, 0.5235, 0.4761], ["In", 0.2484, 0.7595, 0.4688], ["In", 0.4476, 0.977, 0.4934], ["In", 0.8062, 0.311, 0.4839], ["In", 0.4816, 0.4854, 0.47], ["In", 0.7486, 0.7691, 0.4789], ["As", 0.1274, 0.3812, 0.4225], ["As", 0.3861, 0.1105, 0.4285], ["As", 0.1092, 0.8832, 0.4269], ["As", 0.3743, 0.6275, 0.4239], ["As", 0.637, 0.3749, 0.4303], ["As", 0.8659, 0.1474, 0.428], ["As", 0.6065, 0.8798, 0.4331], ["As", 0.8834, 0.6347, 0.4322], ["In", 0.0005, 0.2506, 0.3773], ["In", 0.2476, 0.9995, 0.3793], ["In", 0.9984, 0.7502, 0.3781], ["In", 0.254, 0.5037, 0.3761], ["In", 0.5088, 0.2498, 0.3805], ["In", 0.7409, 0.9984, 0.382], ["In", 0.5048, 0.7526, 0.379], ["In", 0.7548, 0.5066, 0.381], ["As", 0.125, 0.125, 0.3305], ["As", 0.375, 0.375, 0.3305], ["As", 0.125, 0.625, 0.3305], ["As", 0.375, 0.875, 0.3305], ["As", 0.625, 0.125, 0.3305], ["As", 0.875, 0.375, 0.3305], ["As", 0.625, 0.625, 0.3305], ["As", 0.875, 0.875, 0.3305], ["In", 0.0, 0.0, 0.2833], ["In", 0.25, 0.25, 0.2833], ["In", 0.0, 0.5, 0.2833], ["In", 0.25, 0.75, 0.2833], ["In", 0.5, 0.0, 0.2833], ["In", 0.75, 0.25, 0.2833], ["In", 0.5, 0.5, 0.2833], ["In", 0.75, 0.75, 0.2833], ["As", 0.125, 0.375, 0.2361], ["As", 0.375, 0.125, 0.2361], ["As", 0.125, 0.875, 0.2361], ["As", 0.375, 0.625, 0.2361], ["As", 0.625, 0.375, 0.2361], ["As", 0.875, 0.125, 0.2361], ["As", 0.625, 0.875, 0.2361], ["As", 0.875, 0.625, 0.2361], ["In", 0.0, 0.25, 0.1889], ["In", 0.25, 0.0, 0.1889], ["In", 0.0, 0.75, 0.1889], ["In", 0.25, 0.5, 0.1889], ["In", 0.5, 0.25, 0.1889], ["In", 0.75, 0.0, 0.1889], ["In", 0.5, 0.75, 0.1889], ["In", 0.75, 0.5, 0.1889], ["As", 0.125, 0.125, 0.1417], ["As", 0.375, 0.375, 0.1417], ["As", 0.125, 0.625, 0.1417], ["As", 0.375, 0.875, 0.1417], ["As", 0.625, 0.125, 0.1417], ["As", 0.875, 0.375, 0.1417], ["As", 0.625, 0.625, 0.1417], ["As", 0.875, 0.875, 0.1417], ["In", 0.9988, 0.0025, 0.094], ["In", 0.2429, 0.2551, 0.0937], ["In", 0.0021, 0.5017, 0.0909], ["In", 0.2468, 0.7476, 0.0935], ["In", 0.5016, 0.9979, 0.0958], ["In", 0.7455, 0.2558, 0.0954], ["In", 0.4978, 0.506, 0.0929], ["In", 0.7569, 0.742, 0.0937], ["As", 0.1261, 0.379, 0.0391], ["As", 0.3715, 0.1242, 0.052], ["As", 0.1299, 0.8841, 0.0479], ["As", 0.3615, 0.6166, 0.0441], ["As", 0.6465, 0.3997, 0.0468], ["As", 0.8655, 0.1285, 0.0474], ["As", 0.6191, 0.861, 0.0511], ["As", 0.881, 0.6265, 0.04], ["In", 0.9654, 0.2736, 0.9997], ["In", 0.258, 0.0063, 0.9955], ["In", 0.9986, 0.7768, 0.9975], ["In", 0.2779, 0.4671, 0.9838], ["In", 0.5073, 0.2632, 0.0181], ["In", 0.7553, 0.9784, 0.0069], ["In", 0.452, 0.7839, 0.0037], ["In", 0.7585, 0.5186, 0.9828], ["O", 0.2388, 0.3382, 0.6785], ["O", 0.0768, 0.8083, 0.8468], ["O", 0.2537, 0.5065, 0.6279], ["O", 0.9931, 0.8232, 0.6007], ["O", 0.1122, 0.0474, 0.5929], ["O", 0.3921, 0.2084, 0.705], ["Sc", 0.3022, 0.3133, 0.8074], ["Ti", 0.4123, 0.1203, 0.748], ["Sc", 0.6611, 0.0934, 0.7852], ["Sc", 0.3543, 0.3934, 0.7174], ["O", 0.1724, 0.5972, 0.8335], ["O", 0.2824, 0.4071, 0.8591], ["O", 0.1428, 0.9437, 0.6752], ["Sc", 0.2459, 0.1399, 0.5716], ["Sc", 0.8408, 0.0464, 0.856], ["O", 0.2405, 0.3395, 0.9364], ["Sc", 0.8943, 0.3311, 0.908], ["O", 0.3394, 0.5649, 0.7155], ["O", 0.6409, 0.6901, 0.8213], ["Ti", 0.7254, 0.2626, 0.6768], ["Sc", 0.9947, 0.582, 0.7117], ["Ti", 0.1108, 0.0784, 0.6519], ["Ti", 0.3054, 0.837, 0.828], ["O", 0.6808, 0.9771, 0.9473], ["Ti", 0.0538, 0.6784, 0.8161], ["O", 0.0568, 0.193, 0.6836], ["O", 0.0223, 0.0647, 0.8256], ["Ti", 0.5127, 0.154, 0.8589], ["O", 0.5069, 0.5543, 0.8751], ["O", 0.1178, 0.9722, 0.7618], ["O", 0.8337, 0.5474, 0.689], ["O", 0.6232, 0.3331, 0.7097], ["O", 0.4494, 0.8675, 0.817], ["Sc", 0.6065, 0.9089, 0.8538], ["O", 0.3006, 0.7577, 0.8785], ["Ti", 0.163, 0.0723, 0.7986], ["Ti", 0.0345, 0.8523, 0.8978], ["O", 0.0389, 0.3837, 0.8892], ["O", 0.995, 0.9807, 0.5308], ["O", 0.8812, 0.2262, 0.8533], ["O", 0.9703, 0.7564, 0.6947], ["O", 0.3623, 0.9739, 0.7435], ["Sc", 0.4412, 0.5002, 0.6117], ["O", 0.2794, 0.1598, 0.7777], ["Ti", 0.9787, 0.9665, 0.5842], ["O", 0.616, 0.5366, 0.5988], ["Ti", 0.1339, 0.4302, 0.6569], ["O", 0.0993, 0.0744, 0.981], ["O", 0.1473, 0.4464, 0.5428], ["O", 0.3839, 0.0765, 0.5473], ["O", 0.9465, 0.1985, 0.9402], ["O", 0.2271, 0.7533, 0.6923], ["Ti", 0.734, 0.0309, 0.5434], ["Sc", 0.0959, 0.7896, 0.6515], ["Ti", 0.3596, 0.2487, 0.6465], ["O", 0.5847, 0.5582, 0.5129], ["O", 0.9069, 0.8613, 0.7761], ["O", 0.363, 0.1936, 0.8702], ["O", 0.3891, 0.6047, 0.8105], ["O", 0.0498, 0.3777, 0.6177], ["Sc", 0.4884, 0.639, 0.7053], ["Sc", 0.7913, 0.3644, 0.8137], ["O", 0.1022, 0.7605, 0.9396], ["O", 0.4593, 0.1466, 0.6266], ["O", 0.0818, 0.6345, 0.7616], ["O", 0.3177, 0.2941, 0.59], ["O", 0.7297, 0.3181, 0.6243], ["O", 0.8277, 0.0692, 0.7919], ["O", 0.4877, 0.0187, 0.889], ["O", 0.634, 0.5882, 0.6822], ["O", 0.9358, 0.411, 0.508], ["Ti", 0.6136, 0.4244, 0.8847], ["Ti", 0.9487, 0.0083, 0.7671], ["O", 0.3504, 0.5127, 0.5589], ["O", 0.3611, 0.3774, 0.4931], ["Sc", 0.3934, 0.2547, 0.9337], ["O", 0.4358, 0.3839, 0.6555], ["O", 0.2626, 0.5853, 0.9328], ["O", 0.1455, 0.2547, 0.8271], ["O", 0.2541, 0.7798, 0.7812], ["O", 0.1483, 0.9581, 0.9111], ["O", 0.912, 0.6529, 0.8232], ["O", 0.8148, 0.975, 0.5902], ["Ti", 0.511, 0.125, 0.5753], ["O", 0.8997, 0.7721, 0.9053], ["O", 0.3335, 0.1001, 0.9465], ["Ti", 0.8595, 0.8289, 0.7182], ["Sc", 0.5747, 0.6573, 0.9211], ["O", 0.9552, 0.0386, 0.6394], ["Ti", 0.8136, 0.0042, 0.6543], ["O", 0.2522, 0.982, 0.8327], ["Ti", 0.2712, 0.6392, 0.6558], ["O", 0.4407, 0.7049, 0.9468], ["O", 0.8339, 0.5254, 0.5919], ["O", 0.8569, 0.8644, 0.9768], ["O", 0.7626, 0.3986, 0.876], ["Sc", 0.2295, 0.8835, 0.728], ["O", 0.1583, 0.6417, 0.5021], ["O", 0.6634, 0.1204, 0.5903], ["O", 0.7685, 0.876, 0.6764], ["O", 0.147, 0.1678, 0.8985], ["O", 0.9393, 0.3397, 0.785], ["O", 0.5643, 0.5467, 0.7548], ["O", 0.6116, 0.4445, 0.8232], ["O", 0.7742, 0.6733, 0.5335], ["O", 0.9013, 0.9883, 0.7146], ["Ti", 0.5084, 0.9029, 0.7614], ["Ti", 0.5432, 0.5842, 0.8151], ["O", 0.2431, 0.1429, 0.6385], ["O", 0.681, 0.2638, 0.7874], ["O", 0.6273, 0.8024, 0.8998], ["O", 0.4524, 0.3394, 0.7693], ["Ti", 0.5968, 0.3763, 0.763], ["O", 0.5045, 0.7858, 0.73], ["O", 0.5431, 0.2909, 0.8878], ["O", 0.7749, 0.178, 0.53], ["O", 0.7277, 0.113, 0.6727], ["Sc", 0.2499, 0.5883, 0.7715], ["O", 0.755, 0.4641, 0.7643], ["Sc", 0.2741, 0.0583, 0.8922], ["O", 0.5849, 0.0099, 0.5343], ["O", 0.5371, 0.1726, 0.9616], ["O", 0.8516, 0.2804, 0.7039], ["Ti", 0.726, 0.5754, 0.7294], ["O", 0.4163, 0.3655, 0.9787], ["O", 0.8677, 0.3944, 0.9652], ["O", 0.4911, 0.1392, 0.8046], ["O", 0.4702, 0.9508, 0.9847], ["O", 0.104, 0.5899, 0.6683], ["O", 0.7258, 0.3901, 0.5375], ["O", 0.2894, 0.8348, 0.9764], ["Ti", 0.9913, 0.2784, 0.7214], ["Ti", 0.6902, 0.2669, 0.5721], ["Ti", 0.2815, 0.3796, 0.5437], ["O", 0.4224, 0.6388, 0.646], ["Ti", 0.9992, 0.2307, 0.8157], ["O", 0.3493, 0.8493, 0.5044], ["O", 0.0286, 0.1651, 0.7621], ["O", 0.7245, 0.6848, 0.9529], ["Ti", 0.6901, 0.539, 0.5484], ["Sc", 0.8882, 0.6905, 0.5802], ["O", 0.7782, 0.7116, 0.7465], ["Ti", 0.0492, 0.0846, 0.9301], ["Sc", 0.7948, 0.7642, 0.8117], ["Ti", 0.2642, 0.737, 0.935], ["O", 0.0247, 0.6035, 0.571], ["O", 0.2525, 0.4227, 0.7674], ["Ti", 0.7433, 0.5715, 0.638], ["O", 0.0416, 0.4179, 0.7077], ["O", 0.6348, 0.4925, 0.9349], ["O", 0.7768, 0.8928, 0.8539], ["O", 0.64, 0.9177, 0.7897], ["Ti", 0.7739, 0.8135, 0.9289], ["O", 0.2123, 0.2356, 0.5239], ["O", 0.9443, 0.9876, 0.9028], ["O", 0.7803, 0.703, 0.6269], ["O", 0.2109, 0.7175, 0.6122], ["Sc", 0.3123, 0.568, 0.867], ["Ti", 0.1697, 0.3225, 0.8874], ["O", 0.5452, 0.2663, 0.56], ["Sc", 0.9803, 0.4477, 0.5687], ["O", 0.5503, 0.0486, 0.7393], ["Ti", 0.5364, 0.0282, 0.9469], ["Sc", 0.1912, 0.6035, 0.5624], ["O", 0.7924, 0.9352, 0.5027], ["O", 0.6618, 0.0838, 0.8505]]}, "structure_after_r2scan": {"lattice_angstrom": [[12.219, 0.0, 0.0], [0.0, 12.219, 0.0], [0.0, 0.0, 32.347]], "sites_fractional": [["In", 0.9495, 0.9918, 0.4695], ["In", 0.2627, 0.2502, 0.4605], ["In", 0.0482, 0.5188, 0.4764], ["In", 0.25, 0.759, 0.468], ["In", 0.4523, 0.9728, 0.4918], ["In", 0.8065, 0.3106, 0.4821], ["In", 0.4797, 0.4847, 0.4687], ["In", 0.7526, 0.7663, 0.4766], ["As", 0.1266, 0.378, 0.4219], ["As", 0.3885, 0.1074, 0.4275], ["As", 0.1084, 0.8832, 0.4276], ["As", 0.3732, 0.6269, 0.4231], ["As", 0.6355, 0.3739, 0.4297], ["As", 0.862, 0.1467, 0.4263], ["As", 0.6083, 0.8776, 0.4326], ["As", 0.8862, 0.6307, 0.4322], ["In", 0.9989, 0.2489, 0.3769], ["In", 0.2471, 0.9993, 0.3793], ["In", 0.9981, 0.7492, 0.3784], ["In", 0.2525, 0.5022, 0.3761], ["In", 0.5075, 0.2498, 0.3802], ["In", 0.7404, 0.9968, 0.3813], ["In", 0.5044, 0.7521, 0.3787], ["In", 0.7538, 0.5058, 0.3811], ["As", 0.125, 0.125, 0.3305], ["As", 0.375, 0.375, 0.3305], ["As", 0.125, 0.625, 0.3305], ["As", 0.375, 0.875, 0.3305], ["As", 0.625, 0.125, 0.3305], ["As", 0.875, 0.375, 0.3305], ["As", 0.625, 0.625, 0.3305], ["As", 0.875, 0.875, 0.3305], ["In", 0.0, 0.0, 0.2833], ["In", 0.25, 0.25, 0.2833], ["In", 0.0, 0.5, 0.2833], ["In", 0.25, 0.75, 0.2833], ["In", 0.5, 0.0, 0.2833], ["In", 0.75, 0.25, 0.2833], ["In", 0.5, 0.5, 0.2833], ["In", 0.75, 0.75, 0.2833], ["As", 0.125, 0.375, 0.2361], ["As", 0.375, 0.125, 0.2361], ["As", 0.125, 0.875, 0.2361], ["As", 0.375, 0.625, 0.2361], ["As", 0.625, 0.375, 0.2361], ["As", 0.875, 0.125, 0.2361], ["As", 0.625, 0.875, 0.2361], ["As", 0.875, 0.625, 0.2361], ["In", 0.0, 0.25, 0.1889], ["In", 0.25, 0.0, 0.1889], ["In", 0.0, 0.75, 0.1889], ["In", 0.25, 0.5, 0.1889], ["In", 0.5, 0.25, 0.1889], ["In", 0.75, 0.0, 0.1889], ["In", 0.5, 0.75, 0.1889], ["In", 0.75, 0.5, 0.1889], ["As", 0.125, 0.125, 0.1417], ["As", 0.375, 0.375, 0.1417], ["As", 0.125, 0.625, 0.1417], ["As", 0.375, 0.875, 0.1417], ["As", 0.625, 0.125, 0.1417], ["As", 0.875, 0.375, 0.1417], ["As", 0.625, 0.625, 0.1417], ["As", 0.875, 0.875, 0.1417], ["In", 0.0014, 0.0004, 0.0937], ["In", 0.2449, 0.2529, 0.0925], ["In", 0.0041, 0.499, 0.0901], ["In", 0.2494, 0.7449, 0.0929], ["In", 0.5029, 0.9963, 0.0954], ["In", 0.7479, 0.2539, 0.0948], ["In", 0.4981, 0.5047, 0.0923], ["In", 0.7579, 0.7404, 0.0929], ["As", 0.1274, 0.3765, 0.037], ["As", 0.3721, 0.1194, 0.0503], ["As", 0.1325, 0.8817, 0.0471], ["As", 0.3615, 0.6124, 0.0422], ["As", 0.6454, 0.3962, 0.0456], ["As", 0.8696, 0.128, 0.0465], ["As", 0.617, 0.8576, 0.0502], ["As", 0.8812, 0.6211, 0.0393], ["In", 0.9653, 0.2722, 0.9971], ["In", 0.2558, 0.0032, 0.9939], ["In", 0.0028, 0.7699, 0.9975], ["In", 0.2789, 0.4619, 0.9808], ["In", 0.508, 0.2579, 0.016], ["In", 0.7595, 0.974, 0.0091], ["In", 0.4509, 0.7796, 0.0011], ["In", 0.7536, 0.5116, 0.9825], ["O", 0.2389, 0.3398, 0.6758], ["O", 0.0676, 0.8043, 0.8455], ["O", 0.2523, 0.5068, 0.6241], ["O", 0.9942, 0.8269, 0.5959], ["O", 0.1213, 0.0374, 0.5916], ["O", 0.3898, 0.2082, 0.7024], ["Sc", 0.3013, 0.3125, 0.8047], ["Ti", 0.4129, 0.1211, 0.7458], ["Sc", 0.6617, 0.0922, 0.7817], ["Sc", 0.3541, 0.3927, 0.7147], ["O", 0.1707, 0.5944, 0.8304], ["O", 0.2822, 0.4036, 0.8568], ["O", 0.1417, 0.9463, 0.6734], ["Sc", 0.2504, 0.136, 0.5694], ["Sc", 0.845, 0.0424, 0.8508], ["O", 0.2408, 0.3336, 0.9339], ["Sc", 0.8925, 0.3292, 0.9054], ["O", 0.3376, 0.5651, 0.7126], ["O", 0.6394, 0.6916, 0.8173], ["Ti", 0.7256, 0.2638, 0.6746], ["Sc", 0.9953, 0.5844, 0.7086], ["Ti", 0.1113, 0.0803, 0.6497], ["Ti", 0.3081, 0.8344, 0.8252], ["O", 0.6885, 0.9666, 0.9483], ["Ti", 0.0525, 0.6769, 0.8134], ["O", 0.058, 0.1955, 0.6817], ["O", 0.0207, 0.0635, 0.8225], ["Ti", 0.5155, 0.1487, 0.857], ["O", 0.508, 0.5543, 0.872], ["O", 0.1173, 0.9704, 0.7592], ["O", 0.8342, 0.5461, 0.6858], ["O", 0.6233, 0.3344, 0.7072], ["O", 0.4511, 0.8655, 0.814], ["Sc", 0.6137, 0.9047, 0.8499], ["O", 0.298, 0.7557, 0.8755], ["Ti", 0.1627, 0.0692, 0.7966], ["Ti", 0.0284, 0.8475, 0.897], ["O", 0.0386, 0.3803, 0.8868], ["O", 0.9831, 0.0178, 0.5301], ["O", 0.8814, 0.2246, 0.8495], ["O", 0.9711, 0.7564, 0.6887], ["O", 0.3616, 0.9735, 0.7415], ["Sc", 0.44, 0.4993, 0.6085], ["O", 0.2796, 0.1568, 0.7763], ["Ti", 0.9806, 0.9738, 0.5816], ["O", 0.6152, 0.5366, 0.5965], ["Ti", 0.1337, 0.4306, 0.6544], ["O", 0.0962, 0.0712, 0.9788], ["O", 0.1456, 0.4442, 0.54], ["O", 0.3887, 0.0734, 0.5453], ["O", 0.946, 0.197, 0.9376], ["O", 0.2269, 0.7557, 0.6884], ["Ti", 0.7388, 0.0293, 0.5415], ["Sc", 0.099, 0.796, 0.6465], ["Ti", 0.3611, 0.2487, 0.6437], ["O", 0.5826, 0.5585, 0.5112], ["O", 0.9082, 0.8612, 0.7698], ["O", 0.3662, 0.1844, 0.8693], ["O", 0.3872, 0.6044, 0.808], ["O", 0.0477, 0.3772, 0.6159], ["Sc", 0.4878, 0.6378, 0.7023], ["Sc", 0.7923, 0.3621, 0.8102], ["O", 0.0993, 0.7551, 0.9379], ["O", 0.46, 0.1457, 0.624], ["O", 0.0824, 0.6374, 0.7582], ["O", 0.32, 0.2939, 0.5874], ["O", 0.7295, 0.3176, 0.6223], ["O", 0.8292, 0.0691, 0.7857], ["O", 0.4989, 0.0126, 0.8873], ["O", 0.6336, 0.5869, 0.6796], ["O", 0.9348, 0.4098, 0.5069], ["Ti", 0.6133, 0.4222, 0.8813], ["Ti", 0.9501, 0.0082, 0.7611], ["O", 0.3506, 0.5109, 0.5553], ["O", 0.3594, 0.374, 0.4905], ["Sc", 0.3934, 0.2467, 0.9319], ["O", 0.4359, 0.3844, 0.6531], ["O", 0.2635, 0.582, 0.9296], ["O", 0.1464, 0.2532, 0.8249], ["O", 0.2528, 0.7788, 0.7786], ["O", 0.1448, 0.9529, 0.9095], ["O", 0.9109, 0.6488, 0.8189], ["O", 0.8142, 0.9721, 0.5892], ["Ti", 0.5156, 0.1214, 0.5734], ["O", 0.8921, 0.772, 0.9061], ["O", 0.328, 0.0961, 0.9447], ["Ti", 0.8612, 0.8286, 0.7129], ["Sc", 0.5757, 0.6552, 0.9185], ["O", 0.9556, 0.0507, 0.6339], ["Ti", 0.8137, 0.0076, 0.6505], ["O", 0.2506, 0.977, 0.8307], ["Ti", 0.2697, 0.6385, 0.6532], ["O", 0.4403, 0.7048, 0.943], ["O", 0.8338, 0.5252, 0.5901], ["O", 0.8605, 0.8587, 0.9797], ["O", 0.7616, 0.3957, 0.872], ["Sc", 0.2295, 0.8826, 0.7256], ["O", 0.1603, 0.6409, 0.5008], ["O", 0.6672, 0.1185, 0.5889], ["O", 0.7674, 0.8799, 0.6729], ["O", 0.1453, 0.1623, 0.8954], ["O", 0.9407, 0.3381, 0.7815], ["O", 0.561, 0.5439, 0.7519], ["O", 0.6085, 0.4438, 0.8199], ["O", 0.7749, 0.6712, 0.5317], ["O", 0.9075, 0.9883, 0.7081], ["Ti", 0.5067, 0.903, 0.758], ["Ti", 0.5415, 0.5842, 0.8123], ["O", 0.2426, 0.1456, 0.636], ["O", 0.6801, 0.2629, 0.7846], ["O", 0.6385, 0.7991, 0.8975], ["O", 0.4511, 0.3335, 0.7665], ["Ti", 0.595, 0.3757, 0.7607], ["O", 0.5019, 0.7853, 0.7268], ["O", 0.5448, 0.2874, 0.8847], ["O", 0.7754, 0.1772, 0.528], ["O", 0.7278, 0.1143, 0.671], ["Sc", 0.2487, 0.5882, 0.7687], ["O", 0.7541, 0.4636, 0.7617], ["Sc", 0.2699, 0.0523, 0.8907], ["O", 0.5907, 0.0087, 0.532], ["O", 0.5387, 0.1647, 0.9594], ["O", 0.8523, 0.2833, 0.7013], ["Ti", 0.7268, 0.5731, 0.7259], ["O", 0.417, 0.3591, 0.9763], ["O", 0.8651, 0.3909, 0.9627], ["O", 0.4923, 0.1327, 0.8028], ["O", 0.4709, 0.9442, 0.9805], ["O", 0.1066, 0.5884, 0.6661], ["O", 0.7254, 0.3898, 0.5356], ["O", 0.2871, 0.8296, 0.9743], ["Ti", 0.9917, 0.281, 0.7194], ["Ti", 0.6925, 0.2644, 0.5697], ["Ti", 0.2808, 0.3771, 0.5408], ["O", 0.4209, 0.6369, 0.6432], ["Ti", 0.0004, 0.2293, 0.8129], ["O", 0.3518, 0.8474, 0.5036], ["O", 0.0304, 0.1648, 0.7594], ["O", 0.7163, 0.6811, 0.9565], ["Ti", 0.6894, 0.5386, 0.546], ["Sc", 0.8886, 0.6912, 0.5778], ["O", 0.7807, 0.7105, 0.7414], ["Ti", 0.0462, 0.0808, 0.928], ["Sc", 0.7956, 0.7617, 0.8061], ["Ti", 0.2634, 0.7345, 0.9326], ["O", 0.0241, 0.6025, 0.5687], ["O", 0.2526, 0.4222, 0.7647], ["Ti", 0.743, 0.5714, 0.635], ["O", 0.0414, 0.4201, 0.7056], ["O", 0.6355, 0.4904, 0.9313], ["O", 0.782, 0.8917, 0.8446], ["O", 0.639, 0.918, 0.7852], ["Ti", 0.7701, 0.8079, 0.9336], ["O", 0.2135, 0.2317, 0.5222], ["O", 0.9415, 0.9855, 0.9002], ["O", 0.7802, 0.7035, 0.6245], ["O", 0.2112, 0.7173, 0.609], ["Sc", 0.3103, 0.5652, 0.8645], ["Ti", 0.1687, 0.3178, 0.8853], ["O", 0.5475, 0.262, 0.557], ["Sc", 0.978, 0.4468, 0.5669], ["O", 0.5487, 0.0503, 0.7358], ["Ti", 0.5453, 0.0201, 0.945], ["Sc", 0.1915, 0.6013, 0.5606], ["O", 0.7974, 0.9294, 0.5015], ["O", 0.6674, 0.0796, 0.8468]]}, "definitions": "The barrier for holes is the channel's valence edge less the insulator's, and that for electrons is the insulator's conduction edge less the channel's. By our own rule, the glass's valence edge passes over one filled level for every 20 anions, which in oxides usually puts it 0.2 to 0.7 eV under the highest, and with nitrogen can put it further. Its conduction edge passes over up to as many empty levels that are spread over fewer than ten atoms.", "run_times": ["r²SCAN and HSE06 on the channel's crystal in our DFT code (8 atoms): 52 s on 16 vCPUs (AMD EPYC).", "melt, quench and vibrations of the glass with PET-MAD, 6 runs (112 atoms): 1,436 to 2,249 s each on 4 vCPUs (AMD EPYC, Intel Xeon).", "r²SCAN relaxation of the glass in our DFT code, 6 runs (112 atoms): 162 to 376 s each on 16 vCPUs (AMD EPYC, Intel Xeon).", "levels of the glass in our DFT code, once with HSE06 and twice with dielectric-dependent PBE0, 6 runs (112 atoms): 349 to 673 s each on 16 vCPUs (AMD EPYC, Intel Xeon).", "melt and quench of the insulator on the channel with PET-MAD, 10 runs (254 atoms): 807 to 1,622 s each on 16 vCPUs (AMD EPYC, Intel Xeon).", "r²SCAN relaxation of the stack in our DFT code, 10 runs (254 atoms): 302 to 685 s each on 16 vCPUs (AMD EPYC, Intel Xeon)."]}